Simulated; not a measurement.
{"formula": "Mg2AgAu", "space_group": "Fm-3m", "property": "plasma frequency and Fermi velocity", "method": {"name": "r²SCAN", "program": "The DFT code and BoltzTraP2 26.3.1", "known_error": "In our tests on 28 metals, its plasma frequencies missed the measured ones by 13% in the median and were mostly too high, most of all in the magnets Fe and FeSn, at 1.7 and 2.6 times the measured."}, "notes": ["BoltzTraP2 interpolated the bands from 244 irreducible k-points. The sums over the Fermi surface are at 300 K, without spin–orbit coupling. The plasma frequency is Drude's, unscreened. All electrons are taken to have one mean free path λ, which isn't calculated. Correlations that make electrons heavier are left out."], "structure": {"cell": {"a": 6.56}, "sites": [["Mg", "8c", 0.25, 0.25, 0.25], ["Ag", "4a", 0, 0, 0], ["Au", "4b", 0.5, 0.5, 0.5]], "relaxed_in": "r²SCAN", "starting_structure": "a calculated one from the Open Quantum Materials Database"}, "values": {"plasma_frequency_eV": 8.37, "rms_fermi_velocity_1e5_m_per_s": 13.6, "resistivity_times_mean_free_path_1e-16_ohm_m2": 9.64}, "ground_state": {"method": "r²SCAN", "program": "dft", "energy_above_hull_meV_per_atom": 0, "magnetic_order": "none"}, "notes_on_the_results": {"notes": ["On their own k-mesh, these sums have 0.26 states per eV and atom at the Fermi level.", "The remaining notes are on the crystal's structure and ground state.", "The crystal's relaxation began in space group I4/mmm with 4 atoms in the primitive cell, and ended within 0.03 Å of the higher symmetry of space group Fm-3m."]}, "run_times": {"this_property": ["r²SCAN single point with band energies, 3 runs (4 atoms, 600 k-points): from 7 s (bands at 102 k-points) to 28 s (bands at 320 k-points) on 4 vCPUs (Intel Xeon), summing to 56 s.", "BoltzTraP2, band interpolation and Boltzmann transport, 2 runs (4 atoms, 4 bands): 9 s (102 irreducible k-points) and 9 s (244 irreducible k-points) on 4 vCPUs (AMD EPYC).", "Together these used 4.9 vCPU-minutes."]}}